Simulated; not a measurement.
{"formula": "VNi2", "space_group": "Immm", "property": "plasma frequency and Fermi velocity", "method": {"name": "r²SCAN", "program": "The DFT code and BoltzTraP2 26.3.1", "known_error": "In our tests on 28 metals, its plasma frequencies missed the measured ones by 13% in the median and were mostly too high, most of all in the magnets Fe and FeSn, at 1.7 and 2.6 times the measured."}, "notes": ["BoltzTraP2 interpolated the bands from 980 irreducible k-points. The sums over the Fermi surface are at 300 K, without spin–orbit coupling. The plasma frequency is Drude's, unscreened. All electrons are taken to have one mean free path λ, which isn't calculated. Correlations that make electrons heavier are left out."], "values": {"plasma_frequency_eV": 5.4, "rms_fermi_velocity_1e5_m_per_s": 3.88, "resistivity_times_mean_free_path_1e-16_ohm_m2": 6.87, "lowest_plasma_frequency_eV": 3.2, "highest_plasma_frequency_eV": 6.98, "resistivity_times_mean_free_path_along_best_axis_1e-16_ohm_m2": 4.23, "resistivity_times_mean_free_path_along_worst_axis_1e-16_ohm_m2": 19.9}, "structure": {"cell": {"a": 2.501, "b": 3.534, "c": 7.535}, "sites": [["V", "2a", 0, 0, 0], ["Ni", "4i", 0, 0, 0.3318]], "relaxed_in": "r²SCAN", "starting_structure": "a measured one from the Crystallography Open Database"}, "ground_state": {"method": "r²SCAN", "program": "dft", "energy_above_hull_meV_per_atom": 0, "magnetic_order": "none"}, "notes_on_the_results": {"notes": ["The plasma frequency is 6.98 eV along a, 5.34 along b and 3.20 along c, with a root mean square of 5.40.", "The resistivity times λ is 4.23 × 10⁻¹⁶ Ω m² along a, 6.66 along b and 19.9 along c, with a harmonic mean of 6.87."]}, "run_times": {"this_property": ["r²SCAN single point with band energies, 3 runs (3 atoms, 1,296 k-points): from 6 s (bands at 320 k-points) to 10 s (bands at 980 k-points) on 4 vCPUs (AMD EPYC), summing to 24 s.", "BoltzTraP2, band interpolation and Boltzmann transport, 2 runs (3 atoms, 4 bands): 6 s (322 irreducible k-points) and 8 s (980 irreducible k-points) on 4 vCPUs (AMD EPYC).", "Together these used 2.5 vCPU-minutes."]}}